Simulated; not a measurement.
{"formula": "MgHg2", "space_group": "I4/mmm", "property": "Raman spectrum", "method": {"name": "harmonic modes at Γ, from force constants by perturbation theory in r²SCAN", "program": "The DFT code, with our own scripts for the modes and their symmetries", "known_error": "In our tests on 8 metals, half of 23 measured Raman lines were met within 2.1%, but three were 13 to 15% off."}, "notes": ["The lines' areas aren't calculated.", "The k-points can move a metal's low modes far: in our tests a denser mesh raised one by half in one metal, and made a large imaginary one real in another.", "The values leave out spin–orbit coupling."], "caution": "Some of these results are doubtful; see the notes after them.", "structure": {"cell": {"a": 3.866, "c": 8.725}, "sites": [["Mg", "2a", 0, 0, 0], ["Hg", "4e", 0, 0, 0.3329]], "relaxed_in": "r²SCAN", "starting_structure": "a measured one from the Crystallography Open Database"}, "values": {"lines_allowed_by_symmetry": 2, "strongest_line_cm-1": null, "strongest_line_percent_of_area": null, "strongest_line_efficiency_1e-9_per_cm_per_sr": null, "total_efficiency_1e-9_per_cm_per_sr": null, "lines": [{"frequency_cm-1": 63, "symmetry": "Eg", "kinetic_energy_and_motion": "Hg 100%"}, {"frequency_cm-1": 107, "symmetry": "A1g", "kinetic_energy_and_motion": "Hg 100%"}], "optical_modes_by_where_symmetry_allows_them": {"Raman": "A1g + Eg", "infrared": "A2u + Eu"}}, "ground_state": {"method": "r²SCAN", "program": "dft", "energy_above_hull_meV_per_atom": 19, "magnetic_order": "none"}, "notes_on_the_results": {"notes": ["In r²SCAN the crystal has no gap, so any laser would be in resonance.", "A separate calculation of its harmonic spectrum, by frozen waves, found no imaginary mode at its own wavevectors."]}, "run_times": {"this_property": ["r²SCAN DFPT Γ-point phonons with their ground state (3 atoms, 3,200 k-points): 3.6 min on 16 vCPUs (Intel Xeon)."]}}